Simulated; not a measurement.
{"formula": "K4BaV2S8", "space_group": "Ibam", "property": "effective masses", "method": {"name": "r²SCAN+rVV10 without spin–orbit coupling or phonons, as the bare bands' conductivity masses, averaged over each edge's carriers at 300 K", "program": "The DFT code and BoltzTraP2 26.3.1"}, "notes": ["A carrier's mass is the harmonic mean over directions.", "The distance to the next band is the least at one k-point, among the states within 0.1 eV of the edge.", "Coordinates of k are in the reciprocal axes of the conventional cell.", "The remaining notes are on the crystal's structure and ground state.", "The gap in r²SCAN+rVV10 is typically 20 to 30% too narrow, by our tests."], "caution": "Some of these results are doubtful; see the notes after them.", "structure": {"cell": {"a": 8.92, "b": 18.244, "c": 9.875}, "sites": [["K", "8g", 0, 0.2497, 0.25], ["K", "8j", 0.1261, 0.4245, 0], ["Ba", "4a", 0, 0, 0.25], ["V", "8j", 0.21, 0.135, 0], ["S", "8j", 0.025, 0.8919, 0], ["S", "8j", 0.2329, 0.2512, 0], ["S", "16k", 0.1899, 0.4113, 0.3224]], "relaxed_in": "r²SCAN+rVV10", "starting_structure": "a measured one from the Crystallography Open Database"}, "values": {"electron_mass_mₑ": 4.6, "electron_masses_by_direction_mₑ": {"along a": 3.2, "along c": 3.2, "along b": 35}, "electron_density_of_states_mass_mₑ": 4.9, "effective_density_of_conduction_states_at_300_K_per_cm3": 2.7e+20, "conduction_bottom_at": "Γ", "distance_to_the_next_conduction_band_eV": 0.01, "hole_mass_mₑ": 2.0, "hole_masses_by_direction_mₑ": {"along b": 1.1, "along a": 2.4, "along c": 8.6}, "hole_density_of_states_mass_mₑ": 3.7, "effective_density_of_valence_states_at_300_K_per_cm3": 1.8e+20, "valence_top_at": "near k = (0, 0, 0.44)", "distance_to_the_next_valence_band_eV": 0.0}, "ground_state": {"method": "r²SCAN+rVV10", "program": "dft", "energy_above_hull_meV_per_atom": 0, "magnetic_order": "none"}, "notes_on_the_results": {"on_the_method": {"known_error": "We have no test on bands as narrow as its electrons', whose masses depend strongly on the functional, and whose real carriers often hop as small polarons, while in our tests the holes' masses of nine semiconductors were 13% off HSE06's."}}, "run_times": {"this_property": ["r²SCAN+rVV10 single point with band energies, 6 runs (30 atoms, 16 k-points): from 15 s (bands at 18 k-points) to 95 s (bands at 320 k-points) on 16 vCPUs (AMD EPYC), summing to 6.1 min.", "r²SCAN+rVV10 single point with band energies (30 atoms, 16 k-points, bands at 1 k-point): 19 s on 4 vCPUs (AMD EPYC).", "BoltzTraP2, band interpolation and Boltzmann transport (30 atoms, 16 bands, 496 irreducible k-points): 15 s on 4 vCPUs (AMD EPYC).", "Together these used 1.7 vCPU-hours."]}}